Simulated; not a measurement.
{"formula": "FeP3", "space_group": "Im-3", "property": "plasma frequency and Fermi velocity", "method": {"name": "r²SCAN", "program": "The DFT code and BoltzTraP2 26.3.1", "known_error": "In our tests on 28 metals, its plasma frequencies missed the measured ones by 13% in the median and were mostly too high, most of all in the magnets Fe and FeSn, at 1.7 and 2.6 times the measured."}, "notes": ["BoltzTraP2 interpolated the bands from 57 irreducible k-points. The sums over the Fermi surface are at 300 K, without spin–orbit coupling. The plasma frequency is Drude's, unscreened. All electrons are taken to have one mean free path λ, which isn't calculated. Correlations that make electrons heavier are left out.", "These are the figures of the magnetic order that is given, and can change much with that order.", "The remaining notes are on the crystal's structure and ground state.", "r²SCAN puts the magnetic metals Cr, Fe and Co too low in energy beside many of their compounds, so one that has been made can seem unstable, most of all where that element is among its competing phases.", "r²SCAN can give a metal moments that are too large, or that the real one lacks, and can choose the wrong order."], "structure": {"cell": {"a": 7.783}, "sites": [["Fe", "8c", 0.25, 0.25, 0.25], ["P", "24g", 0, 0.1448, 0.3517]], "relaxed_in": "r²SCAN", "starting_structure": "a guess, made by putting other elements into another crystal's structure, and relaxing or resizing it with learned potentials"}, "values": {"plasma_frequency_eV": 1.69, "rms_fermi_velocity_1e5_m_per_s": 3.17, "resistivity_times_mean_free_path_1e-16_ohm_m2": 60.6, "spin_polarisation_of_current_percent": -3}, "ground_state": {"method": "r²SCAN", "program": "dft", "energy_above_hull_meV_per_atom": 96, "magnetic_order": "ferromagnetic"}, "notes_on_the_results": {"notes": ["The mean plasma frequency is 1.18 eV for the majority spin and 1.21 eV for the minority spin, which add in squares. In these sums the two spins have 0.03 and 0.13 states per eV and atom, with root-mean-square velocities of 5.11 and 2.52 × 10⁵ m/s. With one relaxation time, the current's spin polarisation is 3%, in favour of the minority spin.", "The remaining notes are on the crystal's structure and ground state.", "Another structure of this formula, one built by analogy with a form of RuP₃, in space group P-1, lies 68 meV per atom below the crystal."]}, "run_times": {"this_property": ["r²SCAN single point with band energies, 3 runs (16 atoms, 8×8×8 k-mesh, spin-polarised): from 15 s (bands at 57 k-points) to 47 s (bands at 320 k-points) on 16 vCPUs (Intel Xeon), summing to 78 s.", "BoltzTraP2, band interpolation and Boltzmann transport, 2 runs (16 atoms, 9 bands): 4 s (24 irreducible k-points) and 4 s (57 irreducible k-points) on 4 vCPUs (Intel Xeon).", "Together these used 21 vCPU-minutes."]}}